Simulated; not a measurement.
{"material": "amorphous Ta₀.₈Y₀.₂O₁.₄N₀.₆ on GaN", "family": "amorphous insulators on GaN and silicon carbide", "design": {"channel": "GaN", "host": "Ta", "guest": "Y", "share": 0.2, "nitrogen": 0.3}, "what": "one periodic stack of amorphous Ta₀.₈Y₀.₂O₁.₄N₀.₆ and GaN(0001), with two interfaces", "formula": "Ga120Ta28Y7H18N143O55", "method": "Quenched from the melt with the learned potential PET-MAD, and partly relaxed in r²SCAN with the channel's inner planes held. The barriers use this stack's line-up, HSE06 edges for the channel, and dielectric-dependent PBE0 edges for the vibrating glass. The channel is two mirrored halves, whose backs are capped with hydrogen and face each other across a gap.", "check_against_measurements": {"summary": "Barriers for holes were compared with 18 photoemission values from three groups, mostly of simple oxides on GaN. A change of insulator within one group's values was 0.63 eV off, against 1.03 eV for predicting no change, but among the metal oxides alone it was hardly better than predicting no change. Barriers for electrons failed the same check (1.6 eV off, no better than no change), and oxynitrides, the interface's own dipole and the other properties are unchecked.", "properties": {"barrier for holes": {"bar": "missed, with an error in a change of 0.63 eV, where 0.5 was allowed and predicting no change gives 1.03", "least_change_taken_as_resolved": "0.65 eV"}}, "failed": {"barrier for electrons": "an error in a change of 1.63 eV, against a bar of 0.50 and 1.60 for predicting no change"}}, "known_limit": "Against 12 measured cases on GaN and SiC, ten of this method's conduction edges were within about 0.8 eV, as often high as low. MgO's was about 3 eV too low, and that of an oxide of Al and Ti 1.5 eV too high. So a change in the barrier for electrons between insulators was no better than predicting none.", "caveats": ["By our own rule, a cell is partly crystallised if its cations' strongest Bragg peak is over half a perfect crystal's. Glassy ones have 0.15 to 0.4 of it, and some lie between.", "The hybrid's gaps of these glasses can miss those of real films by about 2 eV either way. Silica's is 9.9 eV against a measured 8.9 (Afanas'ev and Stesmans, 2000), and MgO's barriers on GaN are 2.3 eV for holes and 0.1 for electrons, against a measured 1.2 and 2.8 (Supardan and colleagues, 2019)."], "against_photoemission": "This very pair wasn't compared. In the check's Ta₂O₅ on GaN, the insulator's conduction edge over the channel's valence edge is 0.78 eV above one group's measured value, and the barrier for holes is 0.44 eV above one group's measured value. Nitrogen moves the valence edge, and this design may miss by another amount.", "quench_ps": 14.4, "partly_crystallised": false, "strongest_bragg_peak_of_the_cations": 0.241, "barriers_ev": {"electrons": 0.542, "holes": 0.291}, "r2scan_gap_at_one_k_point_ev": 1.928, "largest_force_left_ev_angstrom": 0.123, "structure_from_learned_potential": {"lattice_angstrom": [[9.567, 5.524, 0.0], [-9.567, 5.524, 0.0], [0.0, 0.0, 44.935]], "sites_fractional": [["Ga", 0.0039, 0.5025, 0.6255], ["Ga", 0.1653, 0.8409, 0.6263], ["Ga", 0.9996, 0.0057, 0.6214], ["Ga", 0.1778, 0.3468, 0.6288], ["Ga", 0.3331, 0.676, 0.6231], ["Ga", 0.3338, 0.1689, 0.6288], ["Ga", 0.5087, 0.5011, 0.6239], ["Ga", 0.6523, 0.8212, 0.6246], ["Ga", 0.504, 0.0038, 0.623], ["Ga", 0.6726, 0.3375, 0.6243], ["Ga", 0.8382, 0.6714, 0.6209], ["Ga", 0.8414, 0.1735, 0.6229], ["N", 0.1647, 0.6728, 0.6107], ["N", 0.3351, 0.0046, 0.6116], ["N", 0.1722, 0.177, 0.6115], ["N", 0.3423, 0.5094, 0.6109], ["N", 0.4979, 0.8374, 0.6086], ["N", 0.5012, 0.3309, 0.611], ["N", 0.6701, 0.6665, 0.6088], ["N", 0.8247, 0.9956, 0.6114], ["N", 0.6718, 0.1714, 0.6095], ["N", 0.8383, 0.502, 0.6095], ["N", 0.0031, 0.8397, 0.609], ["N", 0.0104, 0.3404, 0.6105], ["Ga", 0.1659, 0.6675, 0.567], ["Ga", 0.3332, 0.001, 0.5675], ["Ga", 0.1693, 0.1701, 0.5676], ["Ga", 0.3342, 0.5007, 0.5673], ["Ga", 0.4997, 0.8337, 0.5659], ["Ga", 0.4996, 0.3322, 0.5672], ["Ga", 0.6665, 0.6664, 0.5659], ["Ga", 0.8313, 0.999, 0.5669], ["Ga", 0.6673, 0.1674, 0.5664], ["Ga", 0.834, 0.4993, 0.5664], ["Ga", 0.0013, 0.8341, 0.5659], ["Ga", 0.0028, 0.3352, 0.5671], ["N", 0.0, 0.5, 0.5524], ["N", 0.1667, 0.8333, 0.5524], ["N", 0.0, 0.0, 0.5524], ["N", 0.1667, 0.3333, 0.5524], ["N", 0.3333, 0.6667, 0.5524], ["N", 0.3333, 0.1667, 0.5524], ["N", 0.5, 0.5, 0.5524], ["N", 0.6667, 0.8333, 0.5524], ["N", 0.5, 0.0, 0.5524], ["N", 0.6667, 0.3333, 0.5524], ["N", 0.8333, 0.6667, 0.5524], ["N", 0.8333, 0.1667, 0.5524], ["Ga", 0.0, 0.5, 0.5088], ["Ga", 0.1667, 0.8333, 0.5088], ["Ga", 0.0, 0.0, 0.5088], ["Ga", 0.1667, 0.3333, 0.5088], ["Ga", 0.3333, 0.6667, 0.5088], ["Ga", 0.3333, 0.1667, 0.5088], ["Ga", 0.5, 0.5, 0.5088], ["Ga", 0.6667, 0.8333, 0.5088], ["Ga", 0.5, 0.0, 0.5088], ["Ga", 0.6667, 0.3333, 0.5088], ["Ga", 0.8333, 0.6667, 0.5088], ["Ga", 0.8333, 0.1667, 0.5088], ["N", 0.1667, 0.6667, 0.4946], ["N", 0.3333, 1.0, 0.4946], ["N", 0.1667, 0.1667, 0.4946], ["N", 0.3333, 0.5, 0.4946], ["N", 0.5, 0.8333, 0.4946], ["N", 0.5, 0.3333, 0.4946], ["N", 0.6667, 0.6667, 0.4946], ["N", 0.8333, 1.0, 0.4946], ["N", 0.6667, 0.1667, 0.4946], ["N", 0.8333, 0.5, 0.4946], ["N", 0.0, 0.8333, 0.4946], ["N", 1.0, 0.3333, 0.4946], ["Ga", 0.1667, 0.6667, 0.451], ["Ga", 0.3333, 1.0, 0.451], ["Ga", 0.1667, 0.1667, 0.451], ["Ga", 0.3333, 0.5, 0.451], ["Ga", 0.5, 0.8333, 0.451], ["Ga", 0.5, 0.3333, 0.451], ["Ga", 0.6667, 0.6667, 0.451], ["Ga", 0.8333, 1.0, 0.451], ["Ga", 0.6667, 0.1667, 0.451], ["Ga", 0.8333, 0.5, 0.451], ["Ga", 0.0, 0.8333, 0.451], ["Ga", 1.0, 0.3333, 0.451], ["N", 0.0, 0.5, 0.4368], ["N", 0.1667, 0.8333, 0.4368], ["N", 0.0, 0.0, 0.4368], ["N", 0.1667, 0.3333, 0.4368], ["N", 0.3333, 0.6667, 0.4368], ["N", 0.3333, 0.1667, 0.4368], ["N", 0.5, 0.5, 0.4368], ["N", 0.6667, 0.8333, 0.4368], ["N", 0.5, 0.0, 0.4368], ["N", 0.6667, 0.3333, 0.4368], ["N", 0.8333, 0.6667, 0.4368], ["N", 0.8333, 0.1667, 0.4368], ["Ga", 0.0, 0.5, 0.3932], ["Ga", 0.1667, 0.8333, 0.3932], ["Ga", 0.0, 0.0, 0.3932], ["Ga", 0.1667, 0.3333, 0.3932], ["Ga", 0.3333, 0.6667, 0.3932], ["Ga", 0.3333, 0.1667, 0.3932], ["Ga", 0.5, 0.5, 0.3932], ["Ga", 0.6667, 0.8333, 0.3932], ["Ga", 0.5, 0.0, 0.3932], ["Ga", 0.6667, 0.3333, 0.3932], ["Ga", 0.8333, 0.6667, 0.3932], ["Ga", 0.8333, 0.1667, 0.3932], ["N", 0.1667, 0.6667, 0.379], ["N", 0.3333, 1.0, 0.379], ["N", 0.1667, 0.1667, 0.379], ["N", 0.3333, 0.5, 0.379], ["N", 0.5, 0.8333, 0.379], ["N", 0.5, 0.3333, 0.379], ["N", 0.6667, 0.6667, 0.379], ["N", 0.8333, 1.0, 0.379], ["N", 0.6667, 0.1667, 0.379], ["N", 0.8333, 0.5, 0.379], ["N", 0.0, 0.8333, 0.379], ["N", 1.0, 0.3333, 0.379], ["H", 0.3333, 1.0, 0.3563], ["H", 0.1667, 0.1667, 0.3563], ["H", 0.3333, 0.5, 0.3563], ["H", 0.5, 0.8333, 0.3563], ["H", 0.6667, 0.6667, 0.3563], ["H", 0.6667, 0.1667, 0.3563], ["H", 0.8333, 0.5, 0.3563], ["H", 0.0, 0.8333, 0.3563], ["H", 1.0, 0.3333, 0.3563], ["Ga", 0.0023, 0.4968, 0.0008], ["Ga", 0.1655, 0.8301, 0.001], ["Ga", 0.0008, 0.9982, 0.0015], ["Ga", 0.1616, 0.327, 0.0007], ["Ga", 0.3328, 0.6641, 0.0], ["Ga", 0.3332, 0.1663, 0.9997], ["Ga", 0.4976, 0.4997, 0.0005], ["Ga", 0.6637, 0.8291, 0.9994], ["Ga", 0.4994, 0.9978, 0.9991], ["Ga", 0.6632, 0.3296, 0.9996], ["Ga", 0.8308, 0.6632, 0.0013], ["Ga", 0.8294, 0.1657, 1.0], ["N", 0.1678, 0.6652, 0.0154], ["N", 0.3328, 0.9993, 0.0134], ["N", 0.1674, 0.1642, 0.0154], ["N", 0.33, 0.4964, 0.0145], ["N", 0.4997, 0.8315, 0.0142], ["N", 0.4989, 0.3338, 0.0139], ["N", 0.6641, 0.6649, 0.0147], ["N", 0.8307, 0.9969, 0.0129], ["N", 0.6626, 0.1647, 0.0148], ["N", 0.8323, 0.496, 0.0132], ["N", 0.9979, 0.8294, 0.0144], ["N", 0.997, 0.3285, 0.0148], ["Ga", 0.1673, 0.6665, 0.0582], ["Ga", 0.3339, 0.0003, 0.0574], ["Ga", 0.1676, 0.167, 0.0582], ["Ga", 0.3328, 0.4997, 0.0578], ["Ga", 0.5, 0.8331, 0.0576], ["Ga", 0.4999, 0.3334, 0.0576], ["Ga", 0.6659, 0.6666, 0.058], ["Ga", 0.8327, 0.9996, 0.0573], ["Ga", 0.6659, 0.1664, 0.0577], ["Ga", 0.8331, 0.4989, 0.0575], ["Ga", 0.0001, 0.8329, 0.058], ["Ga", 0.9996, 0.3325, 0.0579], ["N", 0.0, 0.5, 0.072], ["N", 0.1667, 0.8333, 0.072], ["N", 0.0, 0.0, 0.072], ["N", 0.1667, 0.3333, 0.072], ["N", 0.3333, 0.6667, 0.072], ["N", 0.3333, 0.1667, 0.072], ["N", 0.5, 0.5, 0.072], ["N", 0.6667, 0.8333, 0.072], ["N", 0.5, 0.0, 0.072], ["N", 0.6667, 0.3333, 0.072], ["N", 0.8333, 0.6667, 0.072], ["N", 0.8333, 0.1667, 0.072], ["Ga", 0.0, 0.5, 0.1156], ["Ga", 0.1667, 0.8333, 0.1156], ["Ga", 0.0, 0.0, 0.1156], ["Ga", 0.1667, 0.3333, 0.1156], ["Ga", 0.3333, 0.6667, 0.1156], ["Ga", 0.3333, 0.1667, 0.1156], ["Ga", 0.5, 0.5, 0.1156], ["Ga", 0.6667, 0.8333, 0.1156], ["Ga", 0.5, 0.0, 0.1156], ["Ga", 0.6667, 0.3333, 0.1156], ["Ga", 0.8333, 0.6667, 0.1156], ["Ga", 0.8333, 0.1667, 0.1156], ["N", 0.1667, 0.6667, 0.1298], ["N", 0.3333, 1.0, 0.1298], ["N", 0.1667, 0.1667, 0.1298], ["N", 0.3333, 0.5, 0.1298], ["N", 0.5, 0.8333, 0.1298], ["N", 0.5, 0.3333, 0.1298], ["N", 0.6667, 0.6667, 0.1298], ["N", 0.8333, 1.0, 0.1298], ["N", 0.6667, 0.1667, 0.1298], ["N", 0.8333, 0.5, 0.1298], ["N", 0.0, 0.8333, 0.1298], ["N", 1.0, 0.3333, 0.1298], ["Ga", 0.1667, 0.6667, 0.1734], ["Ga", 0.3333, 1.0, 0.1734], ["Ga", 0.1667, 0.1667, 0.1734], ["Ga", 0.3333, 0.5, 0.1734], ["Ga", 0.5, 0.8333, 0.1734], ["Ga", 0.5, 0.3333, 0.1734], ["Ga", 0.6667, 0.6667, 0.1734], ["Ga", 0.8333, 1.0, 0.1734], ["Ga", 0.6667, 0.1667, 0.1734], ["Ga", 0.8333, 0.5, 0.1734], ["Ga", 0.0, 0.8333, 0.1734], ["Ga", 1.0, 0.3333, 0.1734], ["N", 0.0, 0.5, 0.1876], ["N", 0.1667, 0.8333, 0.1876], ["N", 0.0, 0.0, 0.1876], ["N", 0.1667, 0.3333, 0.1876], ["N", 0.3333, 0.6667, 0.1876], ["N", 0.3333, 0.1667, 0.1876], ["N", 0.5, 0.5, 0.1876], ["N", 0.6667, 0.8333, 0.1876], ["N", 0.5, 0.0, 0.1876], ["N", 0.6667, 0.3333, 0.1876], ["N", 0.8333, 0.6667, 0.1876], ["N", 0.8333, 0.1667, 0.1876], ["Ga", 0.0, 0.5, 0.2312], ["Ga", 0.1667, 0.8333, 0.2312], ["Ga", 0.0, 0.0, 0.2312], ["Ga", 0.1667, 0.3333, 0.2312], ["Ga", 0.3333, 0.6667, 0.2312], ["Ga", 0.3333, 0.1667, 0.2312], ["Ga", 0.5, 0.5, 0.2312], ["Ga", 0.6667, 0.8333, 0.2312], ["Ga", 0.5, 0.0, 0.2312], ["Ga", 0.6667, 0.3333, 0.2312], ["Ga", 0.8333, 0.6667, 0.2312], ["Ga", 0.8333, 0.1667, 0.2312], ["N", 0.1667, 0.6667, 0.2454], ["N", 0.3333, 1.0, 0.2454], ["N", 0.1667, 0.1667, 0.2454], ["N", 0.3333, 0.5, 0.2454], ["N", 0.5, 0.8333, 0.2454], ["N", 0.5, 0.3333, 0.2454], ["N", 0.6667, 0.6667, 0.2454], ["N", 0.8333, 1.0, 0.2454], ["N", 0.6667, 0.1667, 0.2454], ["N", 0.8333, 0.5, 0.2454], ["N", 0.0, 0.8333, 0.2454], ["N", 1.0, 0.3333, 0.2454], ["H", 0.3333, 1.0, 0.2681], ["H", 0.1667, 0.1667, 0.2681], ["H", 0.3333, 0.5, 0.2681], ["H", 0.5, 0.8333, 0.2681], ["H", 0.6667, 0.6667, 0.2681], ["H", 0.6667, 0.1667, 0.2681], ["H", 0.8333, 0.5, 0.2681], ["H", 0.0, 0.8333, 0.2681], ["H", 1.0, 0.3333, 0.2681], ["Y", 0.1656, 0.3057, 0.8705], ["O", 0.7033, 0.0383, 0.8374], ["O", 0.0037, 0.5189, 0.6678], ["O", 0.0131, 0.0165, 0.6619], ["Ta", 0.4972, 0.8327, 0.9339], ["O", 0.5563, 0.7214, 0.6587], ["O", 0.6907, 0.5829, 0.8139], ["O", 0.0863, 0.0892, 0.8484], ["Ta", 0.6667, 0.1508, 0.9323], ["Ta", 0.1909, 0.7272, 0.6921], ["Ta", 0.1614, 0.6667, 0.9378], ["O", 0.8901, 0.4006, 0.7279], ["O", 0.712, 0.121, 0.7725], ["Ta", 0.9085, 0.4582, 0.8852], ["Ta", 0.3066, 0.9406, 0.7532], ["N", 0.2003, 0.6844, 0.8435], ["N", 0.73, 0.8403, 0.7771], ["O", 0.1744, 0.0047, 0.9055], ["Y", 0.627, 0.5415, 0.7543], ["O", 0.8684, 0.7034, 0.7612], ["O", 0.4336, 0.537, 0.7774], ["O", 0.8097, 0.3188, 0.9118], ["N", 0.9703, 0.5966, 0.8122], ["N", 0.0189, 0.4019, 0.864], ["Ta", 0.6837, 0.162, 0.6832], ["O", 0.8529, 0.8129, 0.9103], ["N", 0.5146, 0.181, 0.9068], ["N", 0.3259, 0.7963, 0.9089], ["O", 0.4006, 0.78, 0.7686], ["N", 0.5176, 0.9897, 0.9571], ["O", 0.0372, 0.0169, 0.9614], ["O", 0.2214, 0.5176, 0.9066], ["Ta", 0.1263, 0.7851, 0.8259], ["O", 0.4373, 0.6084, 0.7201], ["O", 0.1634, 0.8064, 0.9602], ["O", 0.8833, 0.3391, 0.8103], ["N", 0.6869, 0.3397, 0.6677], ["N", 0.2955, 0.989, 0.835], ["O", 0.0265, 0.6256, 0.9063], ["Ta", 0.4977, 0.3056, 0.6927], ["O", 0.1653, 0.8137, 0.7794], ["Y", 0.9916, 0.5872, 0.7585], ["Ta", 0.7682, 0.4169, 0.814], ["Ta", 0.0938, 0.1358, 0.8062], ["N", 0.3222, 0.8594, 0.7182], ["N", 0.3261, 0.3266, 0.9112], ["O", 0.3379, 0.1801, 0.9574], ["Y", 0.4581, 0.5048, 0.8236], ["N", 0.6551, 0.0021, 0.9056], ["O", 0.3111, 0.6905, 0.666], ["O", 0.6963, 0.506, 0.7125], ["Y", 0.3504, 0.9876, 0.8847], ["O", 0.8354, 0.6591, 0.6619], ["N", 0.5699, 0.1935, 0.7168], ["Ta", 0.3151, 0.5933, 0.7551], ["O", 0.3782, 0.2934, 0.8406], ["O", 0.7958, 0.6576, 0.9608], ["O", 0.6339, 0.5024, 0.9121], ["Ta", 0.9886, 0.9392, 0.8805], ["O", 0.4594, 0.8611, 0.857], ["Ta", 0.0734, 0.4864, 0.8236], ["Ta", 0.3108, 0.4643, 0.9375], ["O", 0.5932, 0.2517, 0.8252], ["O", 0.642, 0.7973, 0.9564], ["N", 0.3398, 0.6607, 0.9571], ["O", 0.0375, 0.8182, 0.8597], ["N", 0.2683, 0.1857, 0.7878], ["O", 0.861, 0.2122, 0.6636], ["Ta", 0.3988, 0.1607, 0.8161], ["O", 0.5841, 0.7497, 0.8281], ["N", 0.3312, 0.1614, 0.6729], ["N", 0.1705, 0.3143, 0.9586], ["N", 0.7188, 0.4056, 0.7719], ["N", 0.8169, 0.8777, 0.8565], ["O", 0.7827, 0.1476, 0.7164], ["Ta", 0.4999, 0.3155, 0.9282], ["O", 0.1632, 0.5407, 0.7842], ["O", 0.4993, 0.4652, 0.6669], ["O", 0.4911, 0.5056, 0.9577], ["O", 0.039, 0.5122, 0.9609], ["Ta", 0.1285, 0.0069, 0.6892], ["N", 0.5259, 0.7162, 0.8977], ["Ta", 0.4033, 0.571, 0.6792], ["O", 0.9588, 0.9076, 0.7179], ["Ta", 0.7172, 0.2508, 0.7464], ["O", 0.627, 0.3053, 0.9585], ["N", 0.1555, 0.8588, 0.669], ["O", 0.0274, 0.1197, 0.9024], ["Ta", 0.1619, 0.1421, 0.9342], ["O", 0.1272, 0.1786, 0.7087], ["Ta", 0.8456, 0.5371, 0.6871], ["Y", 0.0382, 0.3306, 0.7024], ["O", 0.0119, 0.0966, 0.7669], ["O", 0.7865, 0.4674, 0.8582], ["Ta", 0.6558, 0.9123, 0.8676], ["O", 0.1145, 0.3087, 0.8176], ["N", 0.4282, 0.3428, 0.7296], ["O", 0.5507, 0.0071, 0.6631], ["O", 0.3116, 0.5194, 0.8517], ["Ta", 0.9078, 0.89, 0.7581], ["Ta", 0.6961, 0.6776, 0.931], ["Ta", 0.7672, 0.7813, 0.8168], ["O", 0.2219, 0.0363, 0.7351], ["Ta", 0.353, 0.6808, 0.8769], ["O", 0.8037, 0.1756, 0.9602], ["Ta", 0.242, 0.2381, 0.7434], ["Y", 0.5824, 0.9369, 0.796], ["N", 0.2209, 0.4131, 0.6693], ["O", 0.9736, 0.9068, 0.8033], ["O", 0.1896, 0.3742, 0.747], ["O", 0.4476, 0.0623, 0.7802], ["O", 0.0021, 0.6688, 0.7122], ["O", 0.1768, 0.578, 0.7241]]}, "structure_after_r2scan": {"lattice_angstrom": [[9.567, 5.524, 0.0], [-9.567, 5.524, 0.0], [0.0, 0.0, 44.935]], "sites_fractional": [["Ga", 0.0039, 0.5026, 0.6256], ["Ga", 0.1665, 0.8413, 0.6259], ["Ga", 0.0007, 0.0054, 0.6213], ["Ga", 0.1784, 0.3473, 0.6287], ["Ga", 0.3342, 0.6768, 0.6232], ["Ga", 0.3342, 0.1685, 0.6287], ["Ga", 0.5092, 0.5016, 0.6241], ["Ga", 0.6536, 0.8214, 0.6245], ["Ga", 0.5056, 0.0042, 0.6231], ["Ga", 0.6732, 0.3377, 0.6244], ["Ga", 0.8394, 0.6713, 0.6211], ["Ga", 0.8419, 0.1733, 0.6228], ["N", 0.1654, 0.6727, 0.6107], ["N", 0.3368, 0.005, 0.6115], ["N", 0.1728, 0.1767, 0.6115], ["N", 0.3436, 0.5106, 0.6108], ["N", 0.4993, 0.8378, 0.6086], ["N", 0.5017, 0.3315, 0.611], ["N", 0.6713, 0.6665, 0.6088], ["N", 0.8259, 0.9958, 0.6112], ["N", 0.6728, 0.172, 0.6094], ["N", 0.8389, 0.502, 0.6094], ["N", 0.0037, 0.8397, 0.6088], ["N", 0.0107, 0.3407, 0.6105], ["Ga", 0.1659, 0.6675, 0.5671], ["Ga", 0.3336, 0.0011, 0.5676], ["Ga", 0.1695, 0.1702, 0.5677], ["Ga", 0.3343, 0.5009, 0.5673], ["Ga", 0.4997, 0.8338, 0.5659], ["Ga", 0.4996, 0.3322, 0.5673], ["Ga", 0.6666, 0.6663, 0.566], ["Ga", 0.8313, 0.9989, 0.5669], ["Ga", 0.6673, 0.1676, 0.5664], ["Ga", 0.8341, 0.4994, 0.5664], ["Ga", 0.0012, 0.8341, 0.5659], ["Ga", 0.0029, 0.3354, 0.5671], ["N", 0.0, 0.5, 0.5524], ["N", 0.1667, 0.8333, 0.5524], ["N", 0.0, 0.0, 0.5524], ["N", 0.1667, 0.3333, 0.5524], ["N", 0.3333, 0.6667, 0.5524], ["N", 0.3333, 0.1667, 0.5524], ["N", 0.5, 0.5, 0.5524], ["N", 0.6667, 0.8333, 0.5524], ["N", 0.5, 0.0, 0.5524], ["N", 0.6667, 0.3333, 0.5524], ["N", 0.8333, 0.6667, 0.5524], ["N", 0.8333, 0.1667, 0.5524], ["Ga", 0.0, 0.5, 0.5088], ["Ga", 0.1667, 0.8333, 0.5088], ["Ga", 0.0, 0.0, 0.5088], ["Ga", 0.1667, 0.3333, 0.5088], ["Ga", 0.3333, 0.6667, 0.5088], ["Ga", 0.3333, 0.1667, 0.5088], ["Ga", 0.5, 0.5, 0.5088], ["Ga", 0.6667, 0.8333, 0.5088], ["Ga", 0.5, 0.0, 0.5088], ["Ga", 0.6667, 0.3333, 0.5088], ["Ga", 0.8333, 0.6667, 0.5088], ["Ga", 0.8333, 0.1667, 0.5088], ["N", 0.1667, 0.6667, 0.4946], ["N", 0.3333, 1.0, 0.4946], ["N", 0.1667, 0.1667, 0.4946], ["N", 0.3333, 0.5, 0.4946], ["N", 0.5, 0.8333, 0.4946], ["N", 0.5, 0.3333, 0.4946], ["N", 0.6667, 0.6667, 0.4946], ["N", 0.8333, 1.0, 0.4946], ["N", 0.6667, 0.1667, 0.4946], ["N", 0.8333, 0.5, 0.4946], ["N", 0.0, 0.8333, 0.4946], ["N", 1.0, 0.3333, 0.4946], ["Ga", 0.1667, 0.6667, 0.451], ["Ga", 0.3333, 1.0, 0.451], ["Ga", 0.1667, 0.1667, 0.451], ["Ga", 0.3333, 0.5, 0.451], ["Ga", 0.5, 0.8333, 0.451], ["Ga", 0.5, 0.3333, 0.451], ["Ga", 0.6667, 0.6667, 0.451], ["Ga", 0.8333, 1.0, 0.451], ["Ga", 0.6667, 0.1667, 0.451], ["Ga", 0.8333, 0.5, 0.451], ["Ga", 0.0, 0.8333, 0.451], ["Ga", 1.0, 0.3333, 0.451], ["N", 0.0, 0.5, 0.4368], ["N", 0.1667, 0.8333, 0.4368], ["N", 0.0, 0.0, 0.4368], ["N", 0.1667, 0.3333, 0.4368], ["N", 0.3333, 0.6667, 0.4368], ["N", 0.3333, 0.1667, 0.4368], ["N", 0.5, 0.5, 0.4368], ["N", 0.6667, 0.8333, 0.4368], ["N", 0.5, 0.0, 0.4368], ["N", 0.6667, 0.3333, 0.4368], ["N", 0.8333, 0.6667, 0.4368], ["N", 0.8333, 0.1667, 0.4368], ["Ga", 0.0, 0.5, 0.3932], ["Ga", 0.1667, 0.8333, 0.3932], ["Ga", 0.0, 0.0, 0.3932], ["Ga", 0.1667, 0.3333, 0.3932], ["Ga", 0.3333, 0.6667, 0.3932], ["Ga", 0.3333, 0.1667, 0.3932], ["Ga", 0.5, 0.5, 0.3932], ["Ga", 0.6667, 0.8333, 0.3932], ["Ga", 0.5, 0.0, 0.3932], ["Ga", 0.6667, 0.3333, 0.3932], ["Ga", 0.8333, 0.6667, 0.3932], ["Ga", 0.8333, 0.1667, 0.3932], ["N", 0.1667, 0.6667, 0.379], ["N", 0.3333, 1.0, 0.379], ["N", 0.1667, 0.1667, 0.379], ["N", 0.3333, 0.5, 0.379], ["N", 0.5, 0.8333, 0.379], ["N", 0.5, 0.3333, 0.379], ["N", 0.6667, 0.6667, 0.379], ["N", 0.8333, 1.0, 0.379], ["N", 0.6667, 0.1667, 0.379], ["N", 0.8333, 0.5, 0.379], ["N", 0.0, 0.8333, 0.379], ["N", 1.0, 0.3333, 0.379], ["H", 0.3333, 1.0, 0.3563], ["H", 0.1667, 0.1667, 0.3563], ["H", 0.3333, 0.5, 0.3563], ["H", 0.5, 0.8333, 0.3563], ["H", 0.6667, 0.6667, 0.3563], ["H", 0.6667, 0.1667, 0.3563], ["H", 0.8333, 0.5, 0.3563], ["H", 0.0, 0.8333, 0.3563], ["H", 1.0, 0.3333, 0.3563], ["Ga", 0.0004, 0.4953, 0.0009], ["Ga", 0.1637, 0.8289, 0.0011], ["Ga", 0.9992, 0.997, 0.0013], ["Ga", 0.1597, 0.3252, 0.0003], ["Ga", 0.3308, 0.6622, 0.9998], ["Ga", 0.3311, 0.1646, 0.9996], ["Ga", 0.4959, 0.4982, 0.0004], ["Ga", 0.662, 0.8273, 0.9993], ["Ga", 0.4975, 0.9959, 0.9989], ["Ga", 0.6612, 0.3281, 0.9994], ["Ga", 0.8294, 0.6623, 0.0011], ["Ga", 0.8275, 0.1646, 0.9995], ["N", 0.1663, 0.664, 0.0154], ["N", 0.3313, 0.998, 0.0134], ["N", 0.1659, 0.1629, 0.0152], ["N", 0.3284, 0.4947, 0.0144], ["N", 0.4983, 0.8296, 0.0142], ["N", 0.4969, 0.3322, 0.0139], ["N", 0.6626, 0.6634, 0.0146], ["N", 0.8292, 0.9958, 0.0128], ["N", 0.6609, 0.1634, 0.0147], ["N", 0.8306, 0.4949, 0.0132], ["N", 0.9964, 0.8284, 0.0145], ["N", 0.9953, 0.3268, 0.0147], ["Ga", 0.1672, 0.6664, 0.0581], ["Ga", 0.3337, 0.0002, 0.0573], ["Ga", 0.1673, 0.1668, 0.0581], ["Ga", 0.3326, 0.4995, 0.0577], ["Ga", 0.4998, 0.8331, 0.0575], ["Ga", 0.4996, 0.3332, 0.0575], ["Ga", 0.6658, 0.6665, 0.0579], ["Ga", 0.8324, 0.9995, 0.0572], ["Ga", 0.6657, 0.1662, 0.0576], ["Ga", 0.8328, 0.4989, 0.0574], ["Ga", 0.9998, 0.8328, 0.058], ["Ga", 0.9995, 0.3323, 0.0579], ["N", 0.0, 0.5, 0.072], ["N", 0.1667, 0.8333, 0.072], ["N", 0.0, 0.0, 0.072], ["N", 0.1667, 0.3333, 0.072], ["N", 0.3333, 0.6667, 0.072], ["N", 0.3333, 0.1667, 0.072], ["N", 0.5, 0.5, 0.072], ["N", 0.6667, 0.8333, 0.072], ["N", 0.5, 0.0, 0.072], ["N", 0.6667, 0.3333, 0.072], ["N", 0.8333, 0.6667, 0.072], ["N", 0.8333, 0.1667, 0.072], ["Ga", 0.0, 0.5, 0.1156], ["Ga", 0.1667, 0.8333, 0.1156], ["Ga", 0.0, 0.0, 0.1156], ["Ga", 0.1667, 0.3333, 0.1156], ["Ga", 0.3333, 0.6667, 0.1156], ["Ga", 0.3333, 0.1667, 0.1156], ["Ga", 0.5, 0.5, 0.1156], ["Ga", 0.6667, 0.8333, 0.1156], ["Ga", 0.5, 0.0, 0.1156], ["Ga", 0.6667, 0.3333, 0.1156], ["Ga", 0.8333, 0.6667, 0.1156], ["Ga", 0.8333, 0.1667, 0.1156], ["N", 0.1667, 0.6667, 0.1298], ["N", 0.3333, 1.0, 0.1298], ["N", 0.1667, 0.1667, 0.1298], ["N", 0.3333, 0.5, 0.1298], ["N", 0.5, 0.8333, 0.1298], ["N", 0.5, 0.3333, 0.1298], ["N", 0.6667, 0.6667, 0.1298], ["N", 0.8333, 1.0, 0.1298], ["N", 0.6667, 0.1667, 0.1298], ["N", 0.8333, 0.5, 0.1298], ["N", 0.0, 0.8333, 0.1298], ["N", 1.0, 0.3333, 0.1298], ["Ga", 0.1667, 0.6667, 0.1734], ["Ga", 0.3333, 1.0, 0.1734], ["Ga", 0.1667, 0.1667, 0.1734], ["Ga", 0.3333, 0.5, 0.1734], ["Ga", 0.5, 0.8333, 0.1734], ["Ga", 0.5, 0.3333, 0.1734], ["Ga", 0.6667, 0.6667, 0.1734], ["Ga", 0.8333, 1.0, 0.1734], ["Ga", 0.6667, 0.1667, 0.1734], ["Ga", 0.8333, 0.5, 0.1734], ["Ga", 0.0, 0.8333, 0.1734], ["Ga", 1.0, 0.3333, 0.1734], ["N", 0.0, 0.5, 0.1876], ["N", 0.1667, 0.8333, 0.1876], ["N", 0.0, 0.0, 0.1876], ["N", 0.1667, 0.3333, 0.1876], ["N", 0.3333, 0.6667, 0.1876], ["N", 0.3333, 0.1667, 0.1876], ["N", 0.5, 0.5, 0.1876], ["N", 0.6667, 0.8333, 0.1876], ["N", 0.5, 0.0, 0.1876], ["N", 0.6667, 0.3333, 0.1876], ["N", 0.8333, 0.6667, 0.1876], ["N", 0.8333, 0.1667, 0.1876], ["Ga", 0.0, 0.5, 0.2312], ["Ga", 0.1667, 0.8333, 0.2312], ["Ga", 0.0, 0.0, 0.2312], ["Ga", 0.1667, 0.3333, 0.2312], ["Ga", 0.3333, 0.6667, 0.2312], ["Ga", 0.3333, 0.1667, 0.2312], ["Ga", 0.5, 0.5, 0.2312], ["Ga", 0.6667, 0.8333, 0.2312], ["Ga", 0.5, 0.0, 0.2312], ["Ga", 0.6667, 0.3333, 0.2312], ["Ga", 0.8333, 0.6667, 0.2312], ["Ga", 0.8333, 0.1667, 0.2312], ["N", 0.1667, 0.6667, 0.2454], ["N", 0.3333, 1.0, 0.2454], ["N", 0.1667, 0.1667, 0.2454], ["N", 0.3333, 0.5, 0.2454], ["N", 0.5, 0.8333, 0.2454], ["N", 0.5, 0.3333, 0.2454], ["N", 0.6667, 0.6667, 0.2454], ["N", 0.8333, 1.0, 0.2454], ["N", 0.6667, 0.1667, 0.2454], ["N", 0.8333, 0.5, 0.2454], ["N", 0.0, 0.8333, 0.2454], ["N", 1.0, 0.3333, 0.2454], ["H", 0.3333, 1.0, 0.2681], ["H", 0.1667, 0.1667, 0.2681], ["H", 0.3333, 0.5, 0.2681], ["H", 0.5, 0.8333, 0.2681], ["H", 0.6667, 0.6667, 0.2681], ["H", 0.6667, 0.1667, 0.2681], ["H", 0.8333, 0.5, 0.2681], ["H", 0.0, 0.8333, 0.2681], ["H", 1.0, 0.3333, 0.2681], ["Y", 0.1598, 0.3033, 0.8702], ["O", 0.6941, 0.0395, 0.8374], ["O", 0.003, 0.5176, 0.6677], ["O", 0.0113, 0.0137, 0.6617], ["Ta", 0.4891, 0.8267, 0.9341], ["O", 0.5559, 0.7196, 0.6581], ["O", 0.6847, 0.5832, 0.8132], ["O", 0.0779, 0.0867, 0.8482], ["Ta", 0.6617, 0.147, 0.9323], ["Ta", 0.1915, 0.7312, 0.6918], ["Ta", 0.1535, 0.6627, 0.9381], ["O", 0.886, 0.4106, 0.7261], ["O", 0.7075, 0.1207, 0.7719], ["Ta", 0.9017, 0.4551, 0.8852], ["Ta", 0.3037, 0.9408, 0.7536], ["N", 0.1937, 0.6835, 0.8436], ["N", 0.7243, 0.841, 0.7764], ["O", 0.1685, 0.0034, 0.905], ["Y", 0.624, 0.5429, 0.754], ["O", 0.8642, 0.7047, 0.7603], ["O", 0.4283, 0.5358, 0.7774], ["O", 0.8012, 0.3089, 0.9103], ["N", 0.9661, 0.5986, 0.8116], ["N", 0.0128, 0.4007, 0.8635], ["Ta", 0.6848, 0.1637, 0.6832], ["O", 0.8456, 0.8101, 0.91], ["N", 0.5087, 0.1783, 0.9071], ["N", 0.3172, 0.7886, 0.9091], ["O", 0.394, 0.7812, 0.7678], ["N", 0.5101, 0.9842, 0.957], ["O", 0.0323, 0.0119, 0.9612], ["O", 0.2162, 0.5105, 0.9062], ["Ta", 0.1201, 0.7849, 0.826], ["O", 0.4357, 0.6091, 0.7202], ["O", 0.1573, 0.8031, 0.9604], ["O", 0.8798, 0.3409, 0.8094], ["N", 0.6858, 0.3378, 0.6675], ["N", 0.29, 0.9867, 0.8352], ["O", 0.0182, 0.6209, 0.9071], ["Ta", 0.4957, 0.3051, 0.6925], ["O", 0.1591, 0.814, 0.7791], ["Y", 0.9896, 0.5917, 0.7583], ["Ta", 0.7672, 0.421, 0.8134], ["Ta", 0.0896, 0.1358, 0.8059], ["N", 0.3202, 0.8643, 0.7178], ["N", 0.322, 0.3227, 0.9114], ["O", 0.333, 0.1757, 0.9575], ["Y", 0.4521, 0.5028, 0.8237], ["N", 0.645, 0.9985, 0.9057], ["O", 0.3117, 0.6923, 0.6658], ["O", 0.6929, 0.5085, 0.7119], ["Y", 0.3446, 0.9836, 0.885], ["O", 0.8371, 0.6544, 0.6618], ["N", 0.571, 0.1936, 0.7166], ["Ta", 0.3104, 0.5921, 0.755], ["O", 0.3623, 0.29, 0.8408], ["O", 0.7932, 0.6559, 0.9609], ["O", 0.6316, 0.4995, 0.9126], ["Ta", 0.9797, 0.9372, 0.88], ["O", 0.4519, 0.858, 0.8577], ["Ta", 0.0698, 0.4857, 0.8237], ["Ta", 0.3055, 0.4603, 0.9374], ["O", 0.5865, 0.2601, 0.825], ["O", 0.6355, 0.7924, 0.9566], ["N", 0.333, 0.6559, 0.957], ["O", 0.028, 0.8161, 0.8595], ["N", 0.2644, 0.1853, 0.7875], ["O", 0.8608, 0.2102, 0.6633], ["Ta", 0.3926, 0.1608, 0.8165], ["O", 0.5776, 0.7509, 0.8276], ["N", 0.3307, 0.1625, 0.6726], ["N", 0.1647, 0.3099, 0.9583], ["N", 0.7184, 0.4082, 0.7713], ["N", 0.8096, 0.8794, 0.856], ["O", 0.7923, 0.1598, 0.7166], ["Ta", 0.496, 0.3127, 0.9288], ["O", 0.1589, 0.5407, 0.7839], ["O", 0.4984, 0.4641, 0.6667], ["O", 0.4866, 0.5019, 0.9578], ["O", 0.0337, 0.5064, 0.961], ["Ta", 0.1231, 0.004, 0.6897], ["N", 0.5182, 0.7107, 0.8977], ["Ta", 0.4027, 0.5719, 0.6792], ["O", 0.9551, 0.9097, 0.7176], ["Ta", 0.7178, 0.2533, 0.746], ["O", 0.6249, 0.3038, 0.9586], ["N", 0.1556, 0.8607, 0.6682], ["O", 0.0224, 0.1177, 0.9026], ["Ta", 0.1564, 0.1382, 0.934], ["O", 0.1264, 0.1784, 0.7084], ["Ta", 0.8463, 0.5359, 0.6883], ["Y", 0.0388, 0.3338, 0.7023], ["O", 0.0095, 0.0999, 0.7666], ["O", 0.7844, 0.4689, 0.858], ["Ta", 0.6484, 0.9131, 0.8674], ["O", 0.1087, 0.3082, 0.8172], ["N", 0.4249, 0.3397, 0.7293], ["O", 0.5525, 0.0078, 0.6631], ["O", 0.3009, 0.5182, 0.8501], ["Ta", 0.9028, 0.8918, 0.7581], ["Ta", 0.6918, 0.6747, 0.9313], ["Ta", 0.7592, 0.7812, 0.8163], ["O", 0.2177, 0.0354, 0.7354], ["Ta", 0.3448, 0.6766, 0.8767], ["O", 0.7997, 0.1707, 0.9599], ["Ta", 0.2394, 0.237, 0.7434], ["Y", 0.5764, 0.938, 0.7954], ["N", 0.2222, 0.4149, 0.6689], ["O", 0.9659, 0.9071, 0.8027], ["O", 0.1881, 0.3752, 0.7459], ["O", 0.443, 0.0635, 0.7808], ["O", 0.0043, 0.6753, 0.7118], ["O", 0.1759, 0.5803, 0.7238]]}, "definitions": "The barrier for holes is the channel's valence edge less the insulator's, and that for electrons is the insulator's conduction edge less the channel's. By our own rule, the glass's valence edge passes over one filled level for every 20 anions, which in oxides usually puts it 0.2 to 0.7 eV under the highest, and with nitrogen can put it further. Its conduction edge passes over up to as many empty levels that are spread over fewer than ten atoms.", "run_times": ["r²SCAN and HSE06 on the channel's crystal (4 atoms): 11 s on 16 vCPUs (Intel Xeon).", "melt, quench and vibrations of the glass with PET-MAD, 6 runs (105 atoms): 1,091 to 4,644 s each on 4 vCPUs (AMD EPYC, Intel Xeon).", "r²SCAN relaxation of the glass in the DFT code, 6 runs (105 atoms): 288 to 710 s each on 16 vCPUs (Intel Xeon).", "levels of the glass in the DFT code, once with HSE06 and twice with dielectric-dependent PBE0, 6 runs (105 atoms): 411 to 767 s each on 16 vCPUs (Intel Xeon).", "melt and quench of the insulator on the channel with PET-MAD, 10 runs (281 atoms): 722 to 2,167 s each on 16 vCPUs (AMD EPYC, Intel Xeon).", "r²SCAN relaxation of the stack in the DFT code, 10 runs (371 atoms): 371 to 857 s each on 16 vCPUs (Intel Xeon)."]}